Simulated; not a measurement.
{"formula": "TmMoO4Br", "space_group": "P-1", "property": "band gap", "method": {"name": "HSE06, without phonons or spin–orbit coupling", "program": "our DFT code", "known_error": "In our tests on 25 oxides of early transition metals to which it gave 2 to 4 eV, HSE06 missed the measured gap, mostly an edge of absorption, by 0.4 eV on average, and was usually too wide."}, "notes": ["Real 4f levels can lie within the gap, and absorb light below it.", "Coordinates of k are in the reciprocal axes of the conventional cell.", "The remaining notes are on the crystal's structure and ground state.", "Tm is calculated as trivalent, with its 4f electrons held in the core, so their moment and levels are left out. Its PAW file is pslibrary's, regenerated with an added f projector that was set by agreement with VASP.", "Tm's empty 4f level may really lie below the conduction band, and narrow the gap."], "caution": "The crystal's structure or ground state is in some doubt; see the notes after the results.", "structure": {"cell": {"a": 6.892, "b": 7.146, "c": 10.703, "alpha": 102.4, "beta": 108.04, "gamma": 95.41}, "sites": [["Tm", "2i", 0.122, 0.334, 0.2344], ["Tm", "2i", 0.1686, 0.0974, 0.7314], ["Mo", "2i", 0.2245, 0.8169, 0.1336], ["Mo", "2i", 0.2715, 0.5838, 0.6265], ["O", "2i", 0.0888, 0.0092, 0.1852], ["O", "2i", 0.1511, 0.6263, 0.199], ["O", "2i", 0.1564, 0.7771, 0.7037], ["O", "2i", 0.1524, 0.7366, 0.9571], ["O", "2i", 0.1666, 0.5018, 0.4478], ["O", "2i", 0.2295, 0.3903, 0.6971], ["O", "2i", 0.4621, 0.3459, 0.3317], ["O", "2i", 0.507, 0.1068, 0.7962], ["Br", "2i", 0.2356, 0.9905, 0.478], ["Br", "2i", 0.314, 0.2789, 0.0163]], "relaxed_in": "r²SCAN", "starting_structure": "a calculated one from the Materials Project"}, "values": {"band_gap_eV": 2.97, "gap_type": "indirect", "valence_top_at": "zone-boundary point k = (0, 0.5, −0.5)", "conduction_bottom_at": "zone-boundary point k = (0.5, 0, −0.5)", "least_direct_gap_eV": 3.25, "least_direct_gap_at": "zone-boundary point k = (0, 0.5, −0.5)"}, "ground_state": {"method": "r²SCAN", "program": "our DFT code", "energy_above_hull_meV_per_atom": 0, "band_gap_eV": 2.24, "magnetic_order_without_4f_moments": "none"}, "notes_on_the_results": {"notes": ["The remaining notes are on the crystal's structure and ground state.", "Learned potentials relaxed some other structures of this formula and put them higher, and DFT didn't calculate them, so one may still be lower."]}, "run_times": {"this_property": ["Our DFT code, HSE06 single point with band energies (28 atoms, 24 k-points, bands at 4 k-points): 4.2 min on 32 vCPUs (AMD EPYC)."]}}